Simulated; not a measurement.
{"material": "P4/mmm NbRu(111) on P4₂/mnm CoGa₃(111)", "family": "joints between two conductors", "design": {"substrate": "CoGa3", "film": "NbRu", "fit": 1}, "method": "One abrupt interface between two stoichiometric slabs in vacuum, at 0 K, with the film strained to the substrate. Indices are on the axes of each space group's standard setting. Each crystal was relaxed beforehand in r²SCAN+rVV10 in VASP. The learned potential PET-MAD ranked its faces and endings, and with D3 chose the arrangement, and but for magnetic metals and some other magnets set the film's thinning and inner displacements and each slab's far face, which DFT holds as they are. r²SCAN+rVV10 in our DFT code (PAW, 480 eV, dipole correction) relaxed up to 6 Å on each side of the interface, and the same atoms of each slab alone, for up to three pairs of endings. The values are those of the pair with the highest work of separation less the cost of its two cuts, which is the potential's less what the bare slabs gain in DFT.", "check_against_measurements": {"summary": "The works were compared with published values for 30 pairs. The 6 pairs of solid elements, whose values rest on estimated surface energies, were 0.27 J/m² off (root mean square), but the 24 of a metal on a carbide, nitride or boride, mostly measured as liquid drops and then raised by 28% (the median by which the solid metals' calculated surface energies exceed their liquids' measured surface tensions), were 1.3 J/m² too high on average, and their differences hardly beat predicting none (1.15 against 1.26 J/m²). The work functions of 41 faces, nearly all of elements, were 0.31 eV off, and 0.11 eV too low on average. Works between other compounds, and the distance, are unchecked. About a fifth of the library was added after this comparison: most of its magnets, ordered alloys and semimetals, every crystal of over 24 atoms, and those with Pr, Nd or a noble gas.", "properties": {"work of separation": {"bar": "missed, with an error in a change of 1.18 J/m², against a bar of 0.45 and 1.44 for predicting no change", "least_change_taken_as_resolved": "1.45 J/m²"}, "contact potential": {"bar": "missed, with an error in a change of 0.41 eV, against a bar of 0.30 and 0.82 for predicting no change", "least_change_taken_as_resolved": "0.45 eV"}}}, "warnings": ["Nothing tests how far the two crystals would react in time, or whether this interface could be grown. Other faces, endings or oxygen contents can give very different values."], "caution": "Some of these results are doubtful; see the notes after them.", "substrate": {"formula": "CoGa3", "space_group": "P4_2/mnm", "lattice_lengths_A": [6.161, 6.161, 6.355], "face": "(111)", "cells_in_the_ending": 1, "outer_planes_before_relaxing": "Ga₂, CoGa₂ at 1.0 Å, Co₂Ga₃ at 1.8 Å, Ga at 2.0 Å (the cut goes through a plane of Ga₄, and leaves it partly filled, with Ga₂)", "on_the_relaxed_bare_face": "each element's outermost atom lies at a depth of 0.0 Å for Ga and 1.1 Å for Co", "bare_work_function_eV": 4.45}, "film": {"formula": "NbRu", "space_group": "P4/mmm", "lattice_lengths_A": [3.039, 3.039, 3.399], "face": "(111)", "cells_in_the_ending": 1, "outer_planes_before_relaxing": "Ru, Nb at 0.9 Å, Ru at 1.8 Å, Nb at 2.7 Å", "on_the_relaxed_bare_face": "each element's outermost atom lies at a depth of 0.0 Å for Ru and 0.5 Å for Nb", "note": "The lattice lengths are the unstrained crystal's, and the bare levels the strained film's.", "bare_work_function_eV": 4.56}, "fit": "4 cells of NbRu(111) on 1 of CoGa₃(111), with [1-10] along [1-10], in 67.1 Å² and 120 atoms; the film is strained by +1.4% and −4.2% in the plane and +2.1% along its normal", "values": {"work_of_separation_J_per_m2": 4.37, "shortest_distance_across_A": 2.47, "contact_potential_eV": 0.11}, "standard_errors": {}, "definitions": {"work_of_separation_J_per_m2": "The energy to part the interface into two relaxed slabs, with the film still strained.", "shortest_distance_across_A": "The shortest distance between an atom of the substrate and one of the film.", "contact_potential_eV": "The film's work function less the substrate's, on the bare faces that join."}, "search": ["the learned potential PET-MAD, with D3's dispersion, relaxed 96 placings of 6 pairs of endings, and has a work of separation of 4.31 J/m² for this one", "CoGa₃ ends, before relaxing and in one cell of its face, in Ga₂, CoGa₂ at 1.0 Å, Co₂Ga₃ at 1.8 Å, Ga at 2.0 Å (the cut goes through a plane of Ga₄, and leaves it partly filled, with Ga₂)", "NbRu ends, before relaxing and in one cell of its face, in Ru, Nb at 0.9 Å, Ru at 1.8 Å, Nb at 2.7 Å"], "other_endings": ["in the same DFT with CoGa₃ ending in CoGa₂, Co₂Ga₃ at 0.9 Å, Ga at 1.1 Å, CoGa₂ at 1.8 Å, which ranks 0.22 J/m² behind: contact potential −0.08 eV and work of separation 4.07 J/m², with a bare work function of 4.64 eV for CoGa₃ and Nb–Co nearest across (its joined cell's furthest atom, of Ga, moved 2.80 Å; less sure, for a rearranged joined cell)", "in the same DFT with CoGa₃ ending in Ga₃, Ga at 0.3 Å, CoGa₂ at 1.1 Å, Co₂Ga₃ at 1.9 Å, which ranks 0.29 J/m² behind: contact potential +0.13 eV and work of separation 4.00 J/m², with a bare work function of 4.43 eV for CoGa₃ and Ru–Ga nearest across (its joined cell's furthest atom, of Ga, moved 1.25 Å; less sure, for a rearranged joined cell)"], "bonding": "shortest distance across 2.47 Å (Nb–Co, the film's atom first); contacts within 1.17 times their covalent radii and 0.7 Å of both atoms' shortest: Nb–Co 4.5 per nm² at 2.47–2.97 Å, Ru–Ga 29.8 per nm² at 2.53–2.96 Å, Ru–Co 6.0 per nm² at 2.63–2.98 Å, Nb–Ga 17.9 per nm² at 2.84–3.17 Å", "structure": {"cell_A": [[8.713, 0.0, 0.0], [4.356, 7.705, 0.0], [0.0, 0.0, 40.32]], "symbols": "Ga Ga Ga Ga Co Ga Co Co Ga Ga Ga Co Ga Ga Ga Ga Ga Ga Ga Ga Co Ga Co Co Ga Ga Ga Co Ga Ga Ga Ga Ga Ga Ga Ga Co Ga Co Co Ga Ga Ga Co Ga Ga Ga Ga Ga Ga Ga Ga Co Ga Co Co Ga Ga Ga Co Ga Ga Ga Ga Nb Ru Nb Ru Nb Ru Nb Ru Nb Ru Nb Ru Nb Ru Nb Ru Nb Ru Nb Ru Nb Ru Nb Ru Nb Ru Nb Ru Nb Ru Nb Ru Nb Ru Nb Ru Nb Ru Nb Ru Nb Ru Nb Ru Nb Ru Nb Ru Nb Ru Nb Ru Nb Ru Nb Ru", "substrate_atoms": 64, "positions_from_the_learned_potential_A": [[11.1, 5.88, 6.97], [4.63, 7.03, 7.0], [5.69, 3.44, 7.84], [2.94, 3.3, 7.76], [4.35, 1.46, 8.0], [8.62, 6.75, 8.14], [10.02, 4.72, 8.68], [7.4, 4.73, 8.76], [6.57, 0.79, 8.25], [2.11, 0.74, 8.12], [8.68, 2.72, 8.64], [8.69, 0.42, 9.25], [11.71, 6.1, 9.58], [5.71, 6.1, 9.51], [4.36, 1.74, 10.24], [6.57, 3.47, 10.45], [2.16, 3.47, 10.41], [8.73, 5.33, 10.6], [1.37, 0.92, 11.13], [7.35, 0.92, 11.17], [4.36, 6.61, 11.53], [4.35, 4.29, 11.95], [5.71, 2.28, 12.23], [3.0, 2.28, 12.21], [6.53, 6.15, 12.21], [10.9, 6.15, 12.23], [4.36, 0.28, 12.43], [8.71, 5.69, 12.9], [7.39, 3.65, 13.13], [10.03, 3.65, 13.13], [4.36, 7.01, 13.84], [2.18, 1.07, 14.01], [6.53, 1.07, 14.01], [4.36, 2.84, 14.18], [10.03, 6.21, 14.89], [7.39, 6.21, 14.89], [8.71, 4.16, 15.13], [8.72, 1.86, 15.55], [5.73, 7.56, 15.81], [11.71, 7.57, 15.79], [2.19, 3.74, 15.76], [6.53, 3.76, 15.81], [4.36, 5.59, 16.11], [4.36, 3.27, 16.43], [3.04, 1.23, 16.73], [5.73, 1.29, 16.75], [8.73, 4.44, 17.55], [10.76, 6.45, 17.58], [6.53, 6.4, 17.72], [8.7, 0.42, 17.76], [5.63, 3.96, 18.47], [2.92, 3.79, 18.36], [4.37, 1.84, 18.66], [8.71, 7.24, 19.33], [10.08, 5.22, 19.42], [7.48, 5.13, 19.43], [6.65, 1.62, 19.31], [2.12, 1.45, 19.32], [8.75, 3.25, 20.54], [8.71, 0.78, 20.12], [10.95, 7.0, 20.95], [6.37, 6.89, 20.85], [4.32, 3.03, 20.83], [4.01, 5.99, 19.37], [6.52, 4.21, 33.35], [6.52, 1.63, 32.51], [4.34, 2.92, 31.85], [4.34, 0.35, 30.81], [6.52, 1.64, 29.84], [4.34, 2.93, 29.01], [4.34, 0.39, 27.99], [6.52, 1.77, 27.07], [4.34, 3.06, 26.24], [4.33, 0.52, 25.15], [6.51, 1.83, 24.37], [4.34, 3.08, 23.46], [4.32, 0.55, 22.31], [6.58, 1.79, 21.83], [4.35, 0.36, 33.35], [8.7, 5.49, 32.51], [6.52, 6.77, 31.85], [6.52, 4.2, 30.81], [8.7, 5.49, 29.84], [6.52, 6.78, 29.01], [6.52, 4.25, 27.99], [8.69, 5.62, 27.07], [6.54, 6.91, 26.24], [6.52, 4.37, 25.15], [8.69, 5.64, 24.3], [6.53, 6.91, 23.5], [6.56, 4.36, 22.15], [8.71, 5.79, 21.65], [10.88, 4.21, 33.35], [2.16, 1.63, 32.51], [8.7, 2.92, 31.85], [8.7, 0.35, 30.81], [2.16, 1.64, 29.84], [8.7, 2.93, 29.01], [8.69, 0.39, 27.99], [2.16, 1.77, 27.07], [8.69, 3.09, 26.23], [8.7, 0.51, 25.23], [2.16, 1.83, 24.37], [8.69, 3.14, 23.44], [8.7, 0.5, 22.52], [2.09, 1.8, 21.81], [8.7, 0.36, 33.35], [4.34, 5.49, 32.51], [10.88, 6.77, 31.85], [10.88, 4.2, 30.81], [4.34, 5.49, 29.84], [10.87, 6.78, 29.01], [10.87, 4.25, 27.99], [4.34, 5.62, 27.07], [10.85, 6.92, 26.25], [10.87, 4.37, 25.15], [4.34, 5.61, 24.39], [10.85, 6.92, 23.54], [10.83, 4.37, 22.21], [4.34, 5.6, 21.87]], "relaxed_positions_A": [[11.1, 5.88, 6.97], [4.63, 7.03, 7.0], [5.69, 3.44, 7.84], [2.94, 3.3, 7.76], [4.35, 1.46, 8.0], [8.62, 6.75, 8.14], [10.02, 4.72, 8.68], [7.4, 4.73, 8.76], [6.57, 0.79, 8.25], [2.11, 0.74, 8.12], [8.68, 2.72, 8.64], [8.69, 0.42, 9.25], [11.71, 6.1, 9.58], [5.71, 6.1, 9.51], [4.36, 1.74, 10.24], [6.57, 3.47, 10.45], [2.16, 3.47, 10.41], [8.73, 5.33, 10.6], [1.37, 0.92, 11.13], [7.35, 0.92, 11.17], [4.36, 6.61, 11.53], [4.35, 4.29, 11.95], [5.71, 2.28, 12.23], [3.0, 2.28, 12.21], [6.53, 6.15, 12.21], [10.9, 6.15, 12.23], [4.36, 0.28, 12.43], [8.71, 5.69, 12.9], [7.39, 3.65, 13.13], [10.03, 3.65, 13.13], [4.36, 7.01, 13.84], [2.18, 1.07, 14.01], [6.53, 1.07, 14.01], [4.36, 2.84, 14.18], [10.03, 6.21, 14.89], [7.39, 6.21, 14.89], [8.71, 4.16, 15.13], [8.72, 1.86, 15.55], [5.74, 7.57, 15.83], [11.71, 7.56, 15.78], [2.21, 3.78, 15.75], [6.53, 3.8, 15.84], [4.36, 5.6, 16.2], [4.36, 3.26, 16.44], [3.11, 1.21, 16.72], [5.82, 1.36, 16.83], [8.74, 4.43, 17.57], [10.64, 6.52, 17.57], [6.57, 6.44, 17.77], [8.67, 0.41, 17.78], [5.54, 4.06, 18.52], [2.87, 3.75, 18.37], [4.38, 1.85, 18.73], [8.69, 7.23, 19.33], [10.07, 5.24, 19.42], [7.48, 5.09, 19.44], [6.81, 1.91, 19.29], [2.09, 1.43, 19.3], [8.79, 3.24, 20.57], [8.71, 0.67, 20.15], [10.94, 7.08, 20.93], [6.35, 6.92, 20.83], [4.32, 3.09, 20.85], [3.85, 5.97, 19.35], [6.54, 3.91, 33.39], [6.54, 1.33, 32.54], [4.36, 2.62, 31.88], [4.36, 0.05, 30.85], [6.54, 1.34, 29.87], [4.36, 2.63, 29.04], [4.36, 0.09, 28.03], [6.53, 1.47, 27.1], [4.37, 2.9, 26.17], [4.32, 0.52, 25.07], [6.6, 1.85, 24.46], [4.33, 3.07, 23.44], [4.31, 0.57, 22.32], [6.52, 1.82, 21.81], [4.36, 0.06, 33.39], [8.72, 5.18, 32.54], [6.54, 6.47, 31.88], [6.54, 3.9, 30.85], [8.72, 5.19, 29.87], [6.54, 6.48, 29.04], [6.53, 3.95, 28.03], [8.71, 5.32, 27.1], [6.64, 6.75, 26.2], [6.52, 4.41, 25.06], [8.69, 5.65, 24.29], [6.51, 6.95, 23.48], [6.55, 4.39, 22.12], [8.7, 5.82, 21.65], [10.9, 3.91, 33.39], [2.18, 1.33, 32.54], [8.72, 2.62, 31.88], [8.72, 0.05, 30.85], [2.18, 1.34, 29.87], [8.71, 2.63, 29.04], [8.71, 0.09, 28.03], [2.18, 1.47, 27.1], [8.69, 2.9, 26.15], [8.7, 0.22, 25.41], [2.06, 1.85, 24.44], [8.69, 3.24, 23.31], [8.69, 0.57, 22.62], [2.11, 1.84, 21.79], [8.72, 0.06, 33.39], [4.36, 5.18, 32.54], [10.89, 6.47, 31.88], [10.9, 3.9, 30.85], [4.36, 5.19, 29.87], [10.89, 6.48, 29.04], [10.89, 3.95, 28.03], [4.36, 5.32, 27.1], [10.78, 6.76, 26.21], [10.87, 4.38, 25.1], [4.34, 5.56, 24.35], [10.86, 6.94, 23.51], [10.85, 4.41, 22.17], [4.35, 5.62, 21.83]], "largest_force_eV_per_A": 0.02}, "notes_on_the_results": {"warnings": ["The joined cell has rearranged, moving an atom of Ga in CoGa₃ by 3.3 Å, and another search could end elsewhere."]}, "run_times": ["structure search with the learned potential PET-MAD and D3 (120 atoms): 300 s on 16 vCPUs (Intel Xeon).", "r²SCAN+rVV10 relaxation of a slab in our DFT code, 7 runs (56 to 120 atoms): 74 to 498 s each on 16 vCPUs (AMD EPYC, Intel Xeon).", "r²SCAN+rVV10 single point of a slab in our DFT code, 7 runs (56 to 120 atoms): 61 to 655 s each on 16 vCPUs (AMD EPYC, Intel Xeon)."]}